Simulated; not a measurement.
{"formula": "SrP8N14", "space_group": "Cmcm", "property": "Seebeck coefficient against doping and temperature", "of": {"carriers": "electrons"}, "method": {"name": "Boltzmann equation at a constant relaxation time, on HSE06's bands with spin–orbit coupling, as our own script fitted them to its levels and r²SCAN's", "program": "The DFT code and BoltzTraP2 26.3.1", "known_error": "In our only tests with gaps over 1 eV in r²SCAN, on three oxides and TiCoSb, whose gaps reach 2.2 eV, it fell short of all 14 measured coefficients, typically by a third. Our checks add no k-points between the lines that a note describes, so a value can occasionally be off by several times what they show, above all where many bands cross near an edge, as in a supercell."}, "notes": ["Each mass is that of one parabolic band with as many electrons and the same conductivity or Seebeck coefficient.", "The values without an axis are for grains of all orientations side by side.", "While one sign of carrier conducts, the coefficient depends on how the relaxation time changes with energy, and not on its length. The second set of values has scattering in proportion to the density of states, which in doped crystals missed measurements by more, nearly always falling short, and sometimes had the wrong sign.", "The highest power factor is sought among the dopings of 10¹⁷ to 10²¹ per cm³ that give the coefficient the carriers' own sign, and leave the Fermi level within 0.5 eV of the gap.", "Doping only moves the Fermi level in the static crystal's bands, which is crude at 10²¹ per cm³. Phonon drag and polarons are left out, and whether the crystal can be so doped or so heated isn't calculated.", "The remaining notes are on the crystal's structure and ground state.", "The gap in r²SCAN is typically 20 to 30% too narrow, by our tests."], "values": {"net_doping_per_cm3": [1e+18, 1e+19, 1e+20, 1e+21], "seebeck_coefficient_microvolt_per_K": {"300 K": [-500, -304, -125, -35], "600 K": [-586, -388, -198, -62], "900 K": [-639, -441, -248, -89]}, "seebeck_coefficient_with_scattering_by_density_of_states_microvolt_per_K": {"300 K": [-462, -266, -93, 5], "600 K": [-537, -339, -148, -7], "900 K": [-581, -383, -188, -29]}, "seebeck_coefficient_by_axis_microvolt_per_K": {"a": {"300 K": [-523, -326, -144, -59], "600 K": [-622, -424, -234, -94], "900 K": [-682, -484, -290, -117]}, "b": {"300 K": [-498, -302, -123, -46], "600 K": [-584, -387, -197, -76], "900 K": [-643, -445, -253, -103]}, "c": {"300 K": [-495, -299, null, null], "600 K": [null, null, null, null], "900 K": [null, null, null, null]}}, "conductivity_over_relaxation_time_1e18_per_ohm_m_s": {"300 K": [0.031, 0.31, null, 20], "600 K": [0.029, 0.29, null, 19], "900 K": [0.025, 0.25, 2.4, 17]}, "conductivity_over_relaxation_time_by_axis_1e18_per_ohm_m_s": {"a": {"300 K": [0.015, 0.15, 1.7, 20], "600 K": [0.017, 0.17, 1.8, 20], "900 K": [0.018, 0.18, 1.9, 19]}, "b": {"300 K": [0.021, 0.21, 2.1, 13], "600 K": [0.02, 0.2, 1.9, 13], "900 K": [0.017, 0.17, 1.6, 12]}, "c": {"300 K": [0.058, 0.58, null, null], "600 K": [null, null, null, null], "900 K": [null, null, null, null]}}, "fermi_level_above_the_conduction_band_bottom_eV": {"300 K": [-0.09, -0.03, 0.06, 0.28], "600 K": [-0.23, -0.11, 0.03, 0.27], "900 K": [-0.4, -0.22, -0.03, 0.25]}, "conductivity_mass_in_electron_masses": {"300 K": [0.9, 0.9, null, 1.4], "600 K": [0.97, 0.97, null, 1.5], "900 K": [1.1, 1.1, 1.2, 1.6]}, "seebeck_mass_in_electron_masses": {"300 K": [1.1, 1.1, 1.0, 1.2], "600 K": [1.0, 1.0, 1.0, 1.1], "900 K": [1.0, 1.0, 1.0, 1.0]}, "highest_power_factor_over_relaxation_time_1e10_W_per_m_K2_s": {"300 K": null, "600 K": null, "900 K": 18}, "doping_at_that_power_factor_per_cm3": {"300 K": null, "600 K": null, "900 K": 3e+20}, "seebeck_coefficient_at_that_power_factor_microvolt_per_K": {"300 K": null, "600 K": null, "900 K": -163}, "gap_of_these_bands_eV": 5.58}, "structure": {"cell": {"a": 8.62, "b": 5.121, "c": 24.476}, "sites": [["Sr", "4a", 0, 0, 0], ["P", "16h", 0.1658, 0.2185, 0.1889], ["P", "16h", 0.1728, 0.4739, 0.5895], ["N", "8f", 0, 0.1247, 0.1706], ["N", "8f", 0, 0.3811, 0.5759], ["N", "8g", 0.2072, 0.2499, 0.25], ["N", "16h", 0.207, 0.2387, 0.0658], ["N", "16h", 0.2069, 0.4928, 0.6587]], "relaxed_in": "r²SCAN", "starting_structure": "a calculated one from the Open Quantum Materials Database"}, "ground_state": {"method": "r²SCAN", "program": "dft", "energy_above_hull_meV_per_atom": 0, "magnetic_order": "none"}, "notes_on_the_results": {"notes": ["The bands are r²SCAN's, corrected by a fit to HSE06's own levels at 36 k-points. Near the edges the fit misses a point that is left out of it by about 1 meV, on average.", "The bands have a gap of 5.58 eV, against a gap of 4.68 eV in r²SCAN with spin–orbit coupling.", "The sums count the calculated bands' states within 1.2 eV of the band edges, with BoltzTraP2's limit on the Fermi function's argument (fd._FD_XMAX) set to 60. For the second set, our script finds the mean squared velocity at each energy in bins of 0.005 meV, on up to eight randomly shifted k-meshes.", "BoltzTraP2 interpolated the bands from 756 k-points that symmetry leaves distinct, and misses further points near the edges by about 1 meV. The crystal's lattice planes lie up to 24.5 Å apart, so each k-point near a band edge was put on a line of 16 across the zone, at right angles to those planes. As a check, the sums were repeated with lines of half as many, and with a Fourier series that is smoother from one line to the next, each time with other random shifts. That changes the given tables of Seebeck coefficients and conductivities by 5% or less, with a coefficient's size taken as at least 86 μV/K and at most 500. Any that it changes by over 5%, or doesn't give, is null, as is an axis's coefficient wherever its conductivity is. So is any mass or power factor that rests on one, or itself changes by over 10%, or whose best doping isn't settled."]}, "run_times": {"this_property": ["r²SCAN+SOC single point with band energies, 5 runs (46 atoms, 21 k-points): from 31 s to 95 s (both of those: bands at 33 k-points) on 16 vCPUs, summing to 5.7 min.", "Gaussian-process model of a hybrid's correction to the bands, 3 runs: 2 s each on 4 vCPUs (AMD EPYC), summing to 6 s.", "HSE06+SOC single point with band energies, 5 runs (46 atoms, 12 k-points, bands at 6 k-points, light settings): 2.1 to 3.4 min each on 32 vCPUs (Intel Xeon), summing to 13 min.", "r²SCAN+SOC single point with band energies, 11 runs (46 atoms, 21 k-points): from 87 s to 6.4 min (both of those: bands at 58 k-points) on 16 vCPUs (Intel Xeon), summing to 30 min.", "BoltzTraP2, band interpolation and Boltzmann transport, 3 runs (46 atoms, 18 bands): from 26 s (420 irreducible k-points) to 1.7 min (756 irreducible k-points) on 4 vCPUs (AMD EPYC), summing to 3.6 min.", "Together these used 17 vCPU-hours."]}}